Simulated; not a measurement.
{"formula": "Cs4AuH3", "space_group": "Pmmm", "property": "relaxed structure and formation energy", "method": {"name": "r²SCAN+rVV10", "program": "our DFT code"}, "notes": ["A learned potential took the relaxation's first steps, and DFT finished it. No distortion of lower symmetry was looked for, except any that an order of spins or orbitals brings, so the crystal may be unstable against one.", "The values with spin–orbit coupling rest on a further run, with no atom moved. All the others leave it out. In our tests on six compounds, our DFT code and VASP differed by 0.01 eV per atom on average in the coupling's effect on the formation energy.", "The hull is built from a list of measured and predicted phases of these elements, in the same method. Most of those were relaxed by a learned potential and then loosely by DFT, which in a few left the potential's cell as it was.", "In our tests the cohesive energies of 22 transition metals missed by 0.4 eV per atom on average, and a compound carries its elements' errors in proportion.", "The formation energy leaves out zero-point energy, which matters with so much hydrogen.", "A label such as Cs1 counts that element's sites, in the structure's order.", "The formation energy is relative to bcc Cs, fcc Au and H₂ molecules.", "Our list of phases has no other structure of this formula, so none was compared.", "The gap in r²SCAN+rVV10 is typically 20 to 30% too narrow, by our tests."], "structure": {"cell": {"a": 4.546, "b": 6.68, "c": 9.394}, "sites": [["Cs", "1a", 0, 0, 0], ["Cs", "1c", 0, 0, 0.5], ["Cs", "2t", 0.5, 0.5, 0.2817], ["Au", "1e", 0, 0.5, 0], ["H", "1g", 0, 0.5, 0.5], ["H", "2s", 0.5, 0, 0.2607]], "relaxed_in": "r²SCAN+rVV10", "before_relaxation": {"source": "a calculated one from the Alexandria database", "space_group": "Pmmm", "cell": {"a": 4.64, "b": 6.816, "c": 9.534}, "sites": [["Cs", "1a", 0, 0, 0], ["Cs", "1c", 0, 0, 0.5], ["Cs", "2t", 0.5, 0.5, 0.282], ["Au", "1e", 0, 0.5, 0], ["H", "1g", 0, 0.5, 0.5], ["H", "2s", 0.5, 0, 0.2633]]}}, "values": {"formation_energy_eV_per_atom": -0.248, "energy_above_hull_meV_per_atom": 58, "cohesive_energy_eV_per_atom": 1.99, "band_gap_eV": 1.77, "gap_is_direct": true, "least_direct_gap_eV": 1.77, "density_g_per_cm3": 4.26, "volume_Å3_per_atom": 35.66, "magnetic_order": "none", "formation_energy_with_spin_orbit_eV_per_atom": -0.233, "band_gap_with_spin_orbit_eV": 1.69, "least_direct_gap_with_spin_orbit_eV": 1.69, "dimensions_of_bonding": 3, "is_polar": false, "nearest_neighbours_Å": {"Cs–H": 3.06, "Cs–Au": 3.34}, "neighbours": {"Cs1": "2 Au at 3.34 Å (Au–Cs–Au 180°) and 4 H at 3.34 Å", "Cs2": "6 H (4 at 3.20 and 2 at 3.34 Å) [CsH₆ octahedron]", "Cs3": "4 H (2 at 3.06 and 2 at 3.35 Å) and 2 Au at 3.49 Å (Au–Cs–Au 81°) [CsH₄, with angles of 92, 96 and 173°]", "Au": "6 Cs (2 at 3.34 and 4 at 3.49 Å) [octahedron, angles 81 to 99°]", "H1": "6 Cs (4 at 3.06 and 2 at 3.34 Å)", "H2": "6 Cs (2 at 3.20, 2 at 3.34 and 2 at 3.35 Å)"}, "lowest_mixture_of_other_formulas": [{"formula": "CsH", "space_group": "Pm-3m", "share_of_atoms": 0.75, "formation_energy_eV_per_atom": -0.3, "structure_is_from": "the Materials Project"}, {"formula": "CsAu", "space_group": "Cmcm", "share_of_atoms": 0.25, "formation_energy_eV_per_atom": -0.321, "structure_is_from": "Alexandria"}], "energy_above_that_mixture_meV_per_atom": 58}, "notes_on_the_results": {"notes": ["The CsH in the mixture lies 7 meV per atom below a measured form, which is in space group Fm-3m (COD 9008622).", "The CsAu in the mixture lies 4 meV per atom below a measured form, which is in space group Pm-3m (COD 1517937).", "The relaxed crystal is itself among the listed phases, one from Alexandria.", "No moments survive from a start with parallel spins.", "The band gap is direct, at the zone-boundary point k = (0.5, 0.5, 0). Here k is in the reciprocal axes of the conventional cell."], "on_the_method": {"known_error": "On compounds with a large volume per atom in our tests, it missed measured formation enthalpies by 0.06 eV per atom and volumes by 1.7% on average. Its competing phases and elements may have used any of our builds. Put on one zero, their energies agreed within 0.13 meV per atom in nine of ten, but about one magnetic run in fifty ended in another state."}}, "run_times": {"relaxation_and_ground_state": ["The learned potential PET-MAD, first guess at the structure, which DFT may not use (8 atoms): 11 s on 4 vCPUs (Intel Xeon).", "Our DFT code, r²SCAN+rVV10 single point, 2 runs (8 atoms): 6 s (24 k-points) and 12 s (36 k-points, spin-polarised) on 4 vCPUs (Intel Xeon).", "Our DFT code, r²SCAN+rVV10 relaxation (8 atoms, 36 k-points, 7 steps): 11 s on 4 vCPUs (Intel Xeon).", "Our DFT code, r²SCAN+rVV10 relaxation (8 atoms, 140 k-points, 2 steps): 4 s on 16 vCPUs (AMD EPYC).", "Our DFT code, r²SCAN+rVV10 single point with band energies (8 atoms, 36 k-points, bands at 69 k-points): 8 s on 16 vCPUs (Intel Xeon).", "Our DFT code, r²SCAN+rVV10 single point with band energies, 2 runs (8 atoms, 36 k-points): 8 s (bands at 14 k-points) and 8 s (bands at 15 k-points) on 4 vCPUs (Intel Xeon).", "Our DFT code, r²SCAN+rVV10+SOC single point with band energies (8 atoms, 24 k-points, bands at 10 k-points): 9 s on 16 vCPUs (AMD EPYC).", "Together these used 9.3 vCPU-minutes."]}}